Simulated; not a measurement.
{"property": "binding energies and charge levels of a defect pair", "host": "rutile SnO₂", "formula": "SnO2", "space_group": "P4_2/mnm", "defect": "a vacancy of O next to an interstitial H", "symbol": "v_O–H_i", "method": "The defects' values and the gaps are calculated by DFT, and not measured. The main ones are the hybrid HSE06's, with PBE0's and r²SCAN's beside them where those were obtained. The program is the DFT code, a plane-wave PAW code, at 420 eV, with one mean-value k-point in each supercell. In every functional the cell is held at r²SCAN's lattice, and the host's sites and the distances between them are r²SCAN's. At each charge r²SCAN relaxed many starts in the small cell (sites, bonds made or broken, spins and random moves), and the best of those in the main cell. HSE06 then relaxed the best few at the charges that might be stable, with further starts where a carrier might settle on one atom. PBE0, whose gap is wider, relaxed HSE06's lowest states again. Charged cells have Kumagai and Oba's correction (Phys. Rev. B 89, 195205), by our own code, with the static permittivity. Band edges are the perfect crystal's in the same functional, a hybrid's from a coarse mesh plus r²SCAN's change to a fine one, and they aren't shifted to the measured gap. As a check of the size, r²SCAN's lowest structures were relaxed again in the large cell. There is no spin–orbit coupling, dispersion term or vibrational energy. Each run's spin is collinear and fixed. Open shells with no net spin were tried only on dangling bonds in a covalent crystal, or where some moments had turned over by themselves. Holes on separate anions were mostly tried only with parallel spins, so their net spin is undecided.", "known_error": "Against 60 measured levels of pairs, most of them in Si and none a deep one in an oxide, this method's HSE06 missed by 0.09 eV on average and by at most 0.42, so close levels or spins may be in the wrong order, and 14 of the 60 came out metastable or at or beyond a band's edge. Against 18 measured binding energies HSE06 missed by 0.21 eV on average and by at most 0.74, nearly always binding too strongly. Other functionals' values weren't checked against measurements. Levels in wide-gap oxides and nitrides are probably less sure, since they move with the share of exact exchange. The large cell moved about 95% of r²SCAN's levels and bindings by 0.09 eV or less, though it tends to move a layered host's further. Searching 61 defects again, with three times the random moves, found a lower state in HSE06 for 5 of them, by 0.2 to 0.5 eV, and at 7 of 183 stable charges.", "definitions": "The two parts are nearest neighbours of their kinds of site, and an interstitial lies beside its partner or on an atom beside it. A binding energy is the separate parts' energy less the pair's, so it's positive where they attract. At a fixed charge the parts share it in the cheapest way that their counted states allow, which may leave a hole (h⁺) or an electron (e⁻) to the crystal. At a given Fermi level each has its own stable charge, and electrons come and go at that level. A neutral defect is the lowest of its neutral state and its charged ones with their carriers given to the crystal, at the band's edge or self-trapped. Each charge has the lowest sites, shape and spin that were found for it, so a level may join states on unlike sites. Levels are thermodynamic. Stable charges, structures and unlabelled values are HSE06's. A level at or just beyond an edge is of a localised state, and may lie inside the real gap, above all where HSE06's is too narrow. Another functional's values are for the same charges, from its own valence band, and may lie outside its own gap. They're left out where no such state was obtained in it, or its lowest isn't counted. A state isn't counted if a carrier has over 30% of its weight spread on the far half of the atoms, so shallow, hydrogen-like levels are missing, and such a donor or acceptor shows as charged across the gap. Nor is one in which the host breaks down at an extreme charge, by joining its anions with more holes than the parts bring or by further atoms leaving their sites, though most that have a milder charge's shape do count, as do most pairs with v_O at +2. Such states weren't searched in full. A state's energy is its cell's less the perfect cell's, with its electrons exchanged at the valence band's top and no reservoir for its atoms. Its nearest atoms are in Å from its middle. An atom's moment is the spin in its share of the cell, which can be a neighbour's dangling bond's. A small v is a vacancy.", "band_gap_eV": {"HSE06": 2.84, "PBE0": 3.55, "r2SCAN": 1.77}, "binding_energies": {"at_fixed_charge": [{"reaction": "v_O(+2) + H_i(+1) → v_O–H_i(+3)", "binding_eV": {"HSE06": -0.6, "PBE0": -0.6, "r2SCAN": -0.61, "r2SCAN_in_the_large_cell": -0.59}}, {"reaction": "v_O(0) + H_i(+1) → v_O–H_i(+1)", "binding_eV": {"HSE06": 0.59, "PBE0": 0.6, "r2SCAN": 0.61, "r2SCAN_in_the_large_cell": 0.6}}], "by_fermi_level_in_HSE06": [{"fermi_level": "the valence band's top", "reaction": "v_O(+2) + H_i(+1) → v_O–H_i(+3)", "binding_eV": {"HSE06": -0.6}}, {"fermi_level": "mid-gap", "reaction": "v_O(+2) + H_i(+1) → v_O–H_i(+3)", "binding_eV": {"HSE06": -0.6}}, {"fermi_level": "the conduction band's bottom", "reaction": "v_O(0) + H_i(+1) → v_O–H_i(+1)", "binding_eV": {"HSE06": 0.59}}], "between_neutral_defects_in_HSE06": {"binding_eV": {"HSE06": 0.59}, "with_their_carriers_in_the_crystal": ["v_O–H_i(+1)", "H_i(+1)"]}}, "stable_charges_in_HSE06": [3, 1], "charge_transition_levels": [{"transition": "(+3/+1)", "above_valence_band_eV": {"HSE06": 1.84, "PBE0": 2.23, "r2SCAN": 0.85, "r2SCAN_in_the_large_cell": 0.86}, "below_conduction_band_in_HSE06_eV": 1.0}], "levels_of_metastable_charges_between": [{"transition": "(+3/+2)", "above_valence_band_eV": {"HSE06": 2.11, "r2SCAN": 1.11}, "below_conduction_band_in_HSE06_eV": 0.73}, {"transition": "(+2/+1)", "above_valence_band_eV": {"HSE06": 1.57, "r2SCAN": 0.59}, "below_conduction_band_in_HSE06_eV": 1.27}], "parts_alone": {"v_O": {"stable_charges_in_HSE06": [2, 1, 0], "charge_transition_levels": [{"transition": "(+2/+1)", "above_valence_band_eV": {"HSE06": 2.41, "PBE0": 2.81, "r2SCAN": 1.4, "r2SCAN_in_the_large_cell": 1.39}, "below_conduction_band_in_HSE06_eV": 0.43}, {"transition": "(+1/0)", "above_valence_band_eV": {"HSE06": 2.47, "PBE0": 2.86, "r2SCAN": 1.52, "r2SCAN_in_the_large_cell": 1.51}, "below_conduction_band_in_HSE06_eV": 0.37}]}, "H_i": {"stable_charges_in_HSE06": [1], "charge_transition_levels": []}}, "states": [{"method": "HSE06", "charge": 3, "stable_for_fermi_levels_eV": [0.0, 1.84], "net_spin_μB": 0, "structure": "One H lies between the sites, with 1 O at 0.98 Å. A 3-fold site of O is empty, 2.41 Å from the H.", "energy_eV": {"HSE06": 546.161}, "of_which_Kumagai_Oba_correction_eV": 1.252, "nearest_atoms": ["H 0.65 0.62 0.80", "O 1.41 0.00 0.74", "O -1.05 1.60 0.74", "Sn 0.41 -1.68 -2.55", "Sn -2.30 1.02 -0.80", "O 1.17 2.28 2.38", "O 1.21 2.30 -0.78", "Sn 0.33 -1.84 0.98", "O -0.63 -0.70 2.37", "O 1.12 -2.35 -0.78", "Sn 2.71 0.89 -0.85", "Sn 2.69 0.92 2.47", "Sn 0.28 3.28 0.79", "O -1.15 1.67 -2.34", "O -2.96 -0.13 0.75", "O -2.96 -0.13 -2.34", "O 1.66 -0.07 -2.36", "O -1.17 -2.96 -2.36"], "next_state_found": {"method": "HSE06", "higher_by_eV": {"HSE06": 0.11}, "net_spin_μB": 0, "structure": "One H lies between the sites, with 1 O at 0.97 Å. A 3-fold site of O is empty, 2.35 Å from the H."}}, {"method": "HSE06", "charge": 2, "stable_for_fermi_levels_eV": null, "net_spin_μB": 1, "structure": "One H lies between the sites, with 1 O at 0.98 Å. A 3-fold site of O is empty, 2.47 Å from the H. Its largest moments, in μB, are 0.17 on Sn and 0.16 on Sn.", "energy_eV": {"HSE06": 548.273}, "of_which_Kumagai_Oba_correction_eV": 0.539}, {"method": "HSE06", "charge": 1, "stable_for_fermi_levels_eV": [1.84, 2.84], "net_spin_μB": 0, "structure": "One H lies on a 3-fold site of O, with 3 Sn at 2.12 to 2.22 Å.", "energy_eV": {"HSE06": 549.845}, "of_which_Kumagai_Oba_correction_eV": 0.113, "nearest_atoms": ["H -0.01 0.01 0.00", "Sn -0.96 0.96 -1.65", "Sn -0.96 0.96 1.65", "Sn 1.56 -1.56 0.00", "O -1.81 1.81 0.00", "O -2.33 -0.56 -1.58", "O 2.35 -0.52 1.57", "O 2.35 -0.52 -1.57", "O -2.33 -0.56 1.58", "O 0.55 2.33 -1.58", "O 0.52 -2.35 1.57", "O 0.52 -2.35 -1.57", "O 0.55 2.33 1.58"], "next_state_found": {"method": "HSE06", "higher_by_eV": {"HSE06": 0.4}, "net_spin_μB": 0, "structure": "One H lies between the sites, with 1 O at 0.98 Å. A 3-fold site of O is empty, 3.13 Å from the H."}}], "search": {"charges_tried": [-1, 0, 1, 2, 3], "r2SCAN_relaxations_in_the_small_cell": 336, "r2SCAN_relaxations_in_the_main_cell": 30, "HSE06_relaxations": 8}, "host_crystal": {"lattice": "relaxed in r²SCAN", "primitive_cell_Å": ["0.0000 0.0000 3.2003", "4.7600 0.0000 0.0000", "0.0000 4.7600 0.0000"], "atoms_Å": ["Sn 0.0000 0.0000 0.0000", "Sn 2.3800 2.3800 1.6002", "O 1.4560 1.4560 0.0000", "O 3.3040 3.3040 0.0000", "O 0.9240 3.8361 1.6002", "O 3.8361 0.9240 1.6002"], "static_permittivity_in_r2SCAN_xx_yy_zz": [11.9, 11.9, 9.6], "supercells": {"small": {"atoms": 72, "nearest_image_Å": 9.6}, "main": {"atoms": 120, "nearest_image_Å": 12.4, "matrix": [[-2, 2, -1], [2, -1, -2], [-2, -2, 1]], "k_point": [0.188, -0.23, 0.25]}, "large": {"atoms": 288, "nearest_image_Å": 16.5}}}, "notes_on_the_results": {"notes_with_values_in_HSE06_unless_they_name_another_method": ["v_O–H_i(+1) is simply that atom on the vacancy's site."]}, "run_times": ["search of many r²SCAN relaxations, four at a time, in the small cell, 10 runs (71 to 73 atoms): 672 to 1,218 s each on 16 vCPUs (AMD EPYC, Intel Xeon).", "r²SCAN relaxation, in the main cell, 31 runs: 36 to 114 s each on 8 vCPUs (AMD EPYC, Intel Xeon).", "HSE06 band edges, in the primitive cell (6 atoms): 9 s on 32 vCPUs (AMD EPYC).", "r²SCAN band edges, in the primitive cell, 2 runs (6 atoms): 8 s each on 32 vCPUs (AMD EPYC).", "HSE06 relaxation, in the main cell, 9 runs: 5 to 9 s each on one H100.", "r²SCAN relaxation, in the large cell, 3 runs: 4 to 6 s each on one H100.", "PBE0 relaxation, in the main cell, 3 runs: 5 to 6 s each on one H100.", "PBE0 band edges, in the primitive cell (6 atoms): 8 s on 32 vCPUs (AMD EPYC)."]}